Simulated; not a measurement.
{"formula": "ZnZr(SO4)3", "space_group": "R3c", "property": "band gap", "method": {"name": "HSE06, without phonons or spin–orbit coupling, but for the values that name the coupling", "program": "dft"}, "notes": ["Coordinates of k are in the reciprocal axes of the conventional cell."], "values": {"band_gap_eV": 5.92, "gap_type": "indirect, but nearly direct", "valence_top_at": "Γ", "conduction_bottom_at": "zone-boundary point k = (0, 0.5, 1)", "least_direct_gap_eV": 5.93, "least_direct_gap_at": "Γ", "band_gap_with_spin_orbit_eV": 5.91}, "structure": {"cell": {"a": 8.74, "c": 22.583}, "sites": [["Zn", "6a", 0, 0, 0.0005], ["Zr", "6a", 0, 0, 0.2105], ["S", "18b", 0.0121, 0.2945, 0.1021], ["O", "18b", 0.0285, 0.2083, 0.7615], ["O", "18b", 0.0384, 0.2132, 0.0501], ["O", "18b", 0.1534, 0.4644, 0.8222], ["O", "18b", 0.1598, 0.4693, 0.112]], "relaxed_in": "r²SCAN", "starting_structure": "a calculated one from the Materials Project"}, "ground_state": {"method": "r²SCAN", "program": "dft", "energy_above_hull_meV_per_atom": 0, "band_gap_eV": 4.67, "magnetic_order": "none"}, "notes_on_the_results": {"notes": ["The gap with spin–orbit coupling is HSE06's, less the 0.01 eV that the coupling takes from the gap in r²SCAN on this structure."], "on_the_method": {"known_error": "In our tests on crystals other than halides to which it gave 4 to 6 eV, HSE06 missed 14 measured band gaps by 0.4 eV on average, nearly always too narrow, and 28 edges of absorption by as much, either way."}}, "run_times": {"this_property": ["HSE06 single point with band energies (34 atoms, 16 k-points, bands at 2 k-points): 61 s on 16 vCPUs (AMD EPYC).", "r²SCAN+SOC single point with band energies (34 atoms, 25 k-points, with a search for the band edges over many further k-points): 81 s on 16 vCPUs (AMD EPYC).", "Together these used 38 vCPU-minutes.", "Of these, the runs added for a study of the band edges with spin–orbit coupling (methods run: r²SCAN+SOC) used 22 vCPU-minutes.", "A calculation may also rest on runs that weren't added for it."]}}